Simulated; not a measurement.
{"subject": "Diffusion of one W adatom on Rh(111) with a quarter monolayer of O", "series": ["Adatoms on Rh(111) with a quarter monolayer of O, in which the adatom changes", "W adatoms on Rh(111), with a quarter monolayer of an adsorbate, in which the adsorbate changes"], "substrate": "The cell has Rh₆₄O₄ and one adatom, in 10.69 × 10.69 Å at 60°, and is 23.3 Å high. It was cut from the fcc crystal (a = 3.780 Å in PBEsol), with close-packed rows along x, and its lowest 32 atoms are held. The added element's arrangement is a chosen model, p(2×2) and begun in the fcc hollows, and wasn't compared with others, such as mixed, clustered or misfitted ones. The clean slab was relaxed in each semilocal method, also from one random shake, which found nothing lower by over 0.02 eV. No other reconstruction was tried, whatever the real face does.", "method": {"PBEsol": "Plane-wave PAW in the DFT code, with a cutoff of 510 eV (the middle of a smooth one), 3 × 3 k-points centred on Γ, Gaussian smearing of 0.15 eV extrapolated to zero, and a dipole correction. Sites and saddles were run without spin, unless a test of each found a lower magnetic state. Each site and saddle is converged to 0.03 eV/Å on DFT's own forces, and each saddle's DFT curvature along its path is negative or nearly zero, unless a doubt says otherwise. Forces had an SCF tolerance of 1e-6 eV an atom, which is looser than the default. Each energy had the default, and the program's search for lower electronic states. In a magnetic slab that search keeps the order of the slab's moments.", "r²SCAN+rVV10": "Converged in the same way at its own lattice constant (+0.2%), with a cutoff of 570 eV. Its points began at PBEsol's, and it had no search of its own for other sites or paths.", "RPBE": "Converged in the same way at its own lattice constant (+1.9%), with a cutoff of 510 eV. Its points began at PBEsol's, and it had no search of its own for other sites or paths.", "search": "The learned potential PET-MAD-S v1.6.0 and then PET-OMAD-S v1.0.0, corrected to this case's 22 PBEsol points, proposed the structures. From 9 unlike places it found 1 site and traced 1 path between sites. Exchange with the surface's atoms isn't covered. Every energy here is DFT's, but which sites a saddle joins, and the stability of each point in other directions, rest on that corrected potential.", "left_out": "The energies have no zero-point or thermal part, and no spin–orbit coupling. The cell is neutral, and the surface has no defects but those named."}, "known_errors": ["No measurement on a strained, capped, alloyed or partly covered metal was compared. Against 87 measured barriers on flat faces, mostly of metals, r²SCAN+rVV10's median error is 26% (0.08 eV), more often too high than too low, which misses our mark of 20%. Between cases that share an adatom or a substrate and differ by over 0.1 eV, it has the right order in 169 of 186 pairs, with a mean error of 47% of the mean difference. The measurements have errors too, and those of different laboratories sometimes differ severalfold. On the 67 that all three have, the median errors are 25% in r²SCAN+rVV10, 26% in PBEsol and 19% in RPBE.", "Against 26 measured adsorption energies of metal atoms, nearly all on metals, r²SCAN+rVV10's median error is 26% (0.53 eV; always guessing the measured median gives 15%), and it binds too strongly in 21. That misses our mark of 10%.", "A harder search from other starts, begun on another potential, was made for 24 random cases of this sort. It changed none of 31 barriers by over 0.03 eV, and 2 more had a value in only one of the searches. Rearranged structures are only met by chance, and it met one over 0.1 eV below the usual search's lowest in 1 of those cases. In one its lowest site was 1.6 eV (20%) higher.", "In 15 random cases on flat metals, two more layers with a finer k-mesh and more vacuum changed barriers by a mean of 0.01 eV (2% of their mean size) and at most 0.03 eV, and adsorption energies by a mean of 0.04 eV (1% or less of their mean size) and at most 0.14 eV. In 1 case the larger cell gave no barrier. In one more the two cells' lowest sites were unlike structures, 2.8 eV apart.", "In 11 random cases on flat metals, a wider cell changed barriers by a mean of 0.01 eV (3% of their mean size) and at most 0.07 eV, and adsorption energies by a mean of 0.04 eV (1% of their mean size) and at most 0.11 eV. In one more the two cells' lowest sites were unlike structures, 1.1 eV apart."], "meanings": "An adsorption energy is from the clean slab and the free atom, and is negative where the atom binds. A barrier for hopping is the highest saddle on the lowest route that was found from the adatom's lowest site to a copy of it, less that site's energy. A structure counts as rearranged, and not as a site, if an atom of the slab has left its place, or if the adatom lies over 2 Å below where it would touch the slab from above (by covalent radii). The capping O isn't counted in that height, so a site may lie between the caps or under them. At a site the O may have moved to the next hollow, but not off the slab.", "doubts": ["Some of these results are doubtful; see the notes after them."], "energies_eV": {"barrier for hopping, in the easiest direction": {"PBEsol": 0.24, "r²SCAN+rVV10": 0.192, "RPBE": 0.233}, "adsorption energy": {"PBEsol": -5.979, "r²SCAN+rVV10": -5.078, "RPBE": -4.767}, "adsorption energy in the rearranged structure": {"PBEsol": -10.074}}, "agreement_between_methods": ["The barrier for hopping spans 0.048 eV among these 3 methods, or 22% of their mean size.", "The adsorption energy spans 1.212 eV among these 3 methods, or 23% of their mean size.", "They agree on the sign of each energy that more than one of them gives."], "routes_in_PBEsol": {"barrier for hopping, in the easiest direction": "Routes of this height span the whole plane. On the corrected potential one of them has 1 move, of 5.3 Å, and advances by (-5.3, 0.0) Å."}, "sites_and_saddles_in_PBEsol": {"lowest site": {"place": "an hcp hollow (above an atom of the second layer)", "nearest_neighbours_A": "3 Rh at 2.27", "height_over_the_clean_slab's_outermost_atom_A": 0.42, "most_displaced_atom_of_the_slab": "O, by 0.26 Å", "adatom's_Bader_charge_e": 0.84, "adatom's_Hirshfeld_moment_muB": 0.0, "change_in_the_work_function_eV": -0.99, "atoms_around_the_adatom_A": "W 0.00 0.00 0.00; Rh 1.46 0.84 -1.52; Rh 0.00 -1.69 -1.52; Rh -1.46 0.84 -1.52; O 2.89 1.67 -0.34; O -2.89 1.67 -0.34; O 0.00 -3.34 -0.34; Rh 2.69 -1.55 -1.68; Rh 0.00 3.10 -1.68; Rh -2.69 -1.55 -1.68; Rh 0.00 0.00 -3.72"}, "saddle of the hop": {"energy_over_the_lowest_site_eV": 0.24, "place": "a bridge", "nearest_neighbours_A": "1 Rh at 2.25, 1 Rh at 2.26, 1 Rh at 2.53, 1 Rh at 2.57", "height_over_the_clean_slab's_outermost_atom_A": 0.36, "most_displaced_atom_of_the_slab": "Rh, by 0.30 Å", "adatom's_Bader_charge_e": 0.88, "adatom's_Hirshfeld_moment_muB": 0.0, "change_in_the_work_function_eV": -0.85, "adatom's_rough_share_of_the_motion_along_the_path": 0.74, "atoms_around_the_adatom_A": "W 0.00 0.00 0.00; Rh -1.57 -0.02 -1.61; Rh 1.59 -0.02 -1.61; Rh 0.01 2.14 -1.36; Rh 0.01 -2.20 -1.32; O -2.91 0.82 -0.29; O 2.92 0.82 -0.29; Rh 0.01 -0.81 -3.67; Rh -2.72 2.33 -1.56; Rh 2.74 2.33 -1.56; O 0.01 -3.93 -0.32; Rh -2.71 -2.39 -1.64; Rh 2.72 -2.39 -1.64"}, "rearranged structure": {"energy_over_the_lowest_site_eV": -4.095, "nearest_neighbours_A": "1 O at 1.72, 1 O at 1.80, 1 Rh at 2.43, 1 Rh at 2.45", "height_over_the_clean_slab's_outermost_atom_A": 0.73, "most_displaced_atom_of_the_slab": "O, by 3.60 Å, with its neighbours 1 W at 1.72 Å", "adatom's_Bader_charge_e": 1.92, "adatom's_Hirshfeld_moment_muB": 0.0, "change_in_the_work_function_eV": 0.45, "atoms_around_the_adatom_A": "W 0.00 0.00 0.00; O 0.80 -0.47 1.44; O -1.55 0.90 0.16; Rh -0.32 -1.43 -1.94; Rh 1.07 1.01 -1.96; Rh -1.76 0.99 -1.93; Rh 2.33 -1.36 -1.99; Rh -3.05 -1.36 -1.93; Rh -0.34 3.29 -2.01; Rh -0.36 0.18 -4.13"}}, "clean_surface": {"work_function_eV": {"PBEsol": 5.74, "r²SCAN+rVV10": 5.75, "RPBE": 5.51}, "top_layer's_d_band_centre_from_the_Fermi_level_eV": {"PBEsol": {"Rh": -1.96}}, "largest_Hirshfeld_moment_of_an_atom_muB": {"PBEsol": 0.0, "r²SCAN+rVV10": 0.57, "RPBE": 0.0}}, "free_atom": {"moment_muB": {"PBEsol": 6.0, "r²SCAN+rVV10": 6.0, "RPBE": 6.0}, "note": "Each is that method's lowest state, while the real atom has 4 unpaired electrons (by ASE's table)."}, "notes_on_the_results": {"doubts": ["PBEsol converged on a lower minimum than the one given, which the search's last paths don't include, so it may have missed a lower site.", "The search met a structure in which the atom has gone beneath the surface, or displaced or reacted with its atoms, and which is 4.09 eV lower in PBEsol. So any barriers are those of a metastable adatom, and the barrier to that structure, which wasn't calculated, may be lower.", "In PBEsol a path between sites that is lower than the hop leads down into a rearranged structure, on the corrected potential. It wasn't counted as a hop, so the atom may well sink or react before it hops, and no rates are given.", "The clean slab is magnetic in r²SCAN+rVV10 (up to 0.57 μB on an atom), but not in PBEsol and RPBE. That magnetism may be an error of the functional, which its values then carry."]}, "run_times": ["r²SCAN+rVV10 relaxation of a bulk metal in the DFT code (1 atoms): 9 s on 8 vCPUs (AMD EPYC).", "r²SCAN+rVV10 relaxation of a clean slab (68 atoms): 1,748 s on 16 vCPUs (AMD EPYC).", "PBEsol relaxation of a bulk metal in the DFT code (1 atoms): 8 s on 8 vCPUs (AMD EPYC).", "PBEsol relaxation of a clean slab, 2 runs (68 atoms): 81 to 384 s each on 16 vCPUs (AMD EPYC, Intel Xeon).", "search for sites and paths on the learned potential PET-MAD-S v1.6.0 (69 atoms): 213 s on 8 vCPUs (AMD EPYC).", "PBEsol single points that steer the search in the DFT code, 3 runs (69 atoms): 147 to 252 s each on 16 vCPUs (AMD EPYC 9755, Intel Xeon 6975P-C).", "search for sites and paths on the learned potential PET-OMAD-S v1.0.0, corrected to the DFT points so far, 3 runs (69 atoms): 400 to 722 s each on 8 vCPUs (AMD EPYC, Intel Xeon).", "PBEsol points that settle a minimum, and its search for lower states, in the DFT code, 3 runs (69 atoms): 366 to 419 s each on 16 vCPUs (AMD EPYC).", "PBEsol points that settle a saddle, and its search for lower states, in the DFT code (69 atoms): 1,477 s on 16 vCPUs (Intel Xeon).", "PBEsol single point of a clean slab, with the search for lower states, in the DFT code (68 atoms): 627 s on 16 vCPUs (Intel Xeon).", "PBEsol states of a free atom in the DFT code (1 atoms): 14 s on 8 vCPUs (AMD EPYC).", "PBEsol single points for the adatom's vibrations in the DFT code, 2 runs (69 atoms): 345 to 372 s each on 16 vCPUs (AMD EPYC 9755).", "r²SCAN+rVV10 single point of a clean slab, with the search for lower states, in the DFT code (68 atoms): 1,081 s on 16 vCPUs (AMD EPYC).", "r²SCAN+rVV10 states of a free atom in the DFT code (1 atoms): 43 s on 8 vCPUs (AMD EPYC).", "r²SCAN+rVV10 points that settle a saddle, and its search for lower states, in the DFT code (69 atoms): 1,763 s on 16 vCPUs (Intel Xeon).", "r²SCAN+rVV10 points that settle a minimum, and its search for lower states, in the DFT code (69 atoms): 1,939 s on 16 vCPUs (Intel Xeon).", "RPBE relaxation of a bulk metal in the DFT code (1 atoms): 8 s on 8 vCPUs (AMD EPYC).", "RPBE relaxation of a clean slab, 2 runs (68 atoms): 57 to 331 s each on 16 vCPUs (AMD EPYC).", "RPBE single point of a clean slab, with the search for lower states, in the DFT code (68 atoms): 324 s on 16 vCPUs (AMD EPYC).", "RPBE states of a free atom in the DFT code (1 atoms): 16 s on 8 vCPUs (AMD EPYC).", "RPBE points that settle a saddle, and its search for lower states, in the DFT code (69 atoms): 670 s on 16 vCPUs (Intel Xeon).", "RPBE points that settle a minimum, and its search for lower states, in the DFT code (69 atoms): 1,397 s on 16 vCPUs (Intel Xeon)."]}